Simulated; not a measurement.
{"material": "Ge₀.₉₀₆₂₅Sn₀.₀₉₃₇₅/Al₀.₂₅Ga₀.₇₅As on Ge(110)", "family": "junctions between semiconductors of different families", "design": {"substrate": "Ge", "face": "110", "first": "Ge0.90625Sn0.09375", "second": "Al0.25Ga0.75As"}, "junction": "Ge₀.₉₀₆₂₅Sn₀.₀₉₃₇₅/Al₀.₂₅Ga₀.₇₅As on Ge(110)", "substrate": "Ge", "face": "110", "method": "VASP. Each layer is strained to the substrate's lattice and relaxed in r²SCAN+rVV10. Its band edges are HSE06's, plus the shift that spin–orbit coupling gives the valence edge in r²SCAN. A superlattice of the two, relaxed in r²SCAN, lines them up. An alloy's conduction edge is the centre of its lowest unfolded valley. Its valence edge comes from the centre of its cell's three top levels, split again by the standard three-band formula, with its parents' calculated splitting under this strain and the cell's own strength of spin–orbit coupling.", "check_against_measurements": {"summary": "Against 14 measured junctions between families, the barrier for holes missed by 0.38 eV on average and by up to 0.75. Ten have germanium or its tin alloy as one side, six of them from one laboratory, and all ten steps came out too large in size. Only two join a III–V to a II–VI, and both came out about 0.2 eV too small. The other two, with silicon and copper chloride, came out 0.6 eV too small, and silicon-rich layers were left out of these rules after that was seen. Ten were measured on (001), where the offset depends on the interface's make-up, and all were calculated on (110). Barriers for electrons missed by 0.34 on average, their changes were no better than predicting none, and the gaps weren't scored.", "properties": {"barrier for holes": {"bar": "missed, with values 0.38 eV off on average against a bar of 0.34, though its error in a change is 0.17 where predicting no change has 0.49", "least_change_taken_as_resolved": "0.65 eV"}}, "failed": {"barrier for electrons": "an error in a change of 0.34 eV, against a bar of 0.17 and 0.33 for predicting no change"}}, "limits": "The atoms are at rest and the interfaces abrupt. Each layer is taken as coherent and uniform, whether or not it could be grown so. This method's gaps are mostly too small, by up to about 0.3 eV in cubic III–V compounds, 0.5 in cubic II–VI ones and 0.9 in ZnO, so it can close a narrow gap that is really open. Real interfaces between families mix and dope each other, which is left out. Against the centre of the top levels in cells of 256 atoms, in r²SCAN without spin–orbit coupling, an alloy's valence edge was mostly within 0.04 eV, but up to 0.12 too low in alloys of very unlike anions, whose highest, partly localised level lay up to 0.18 above it. The small cell also mixes the valleys, so the conduction edge can lie 0.3 eV above the cell's lowest level, and is then uncertain by about 0.1.", "definition": "A barrier is the step in energy that a carrier meets in passing from the first layer into the second, as the mean of the superlattice's two interfaces. For electrons it is the second layer's conduction edge less the first's, and for holes the first layer's valence edge less the second's.", "barriers_eV": {"HSE06": {"electrons": 0.315, "holes": 0.945}, "HSE06 with spin–orbit coupling": {"electrons": 0.315, "holes": 0.946}}, "alignment_as_calculated": "of type I, with both carriers in the first layer, though its smaller barrier is near enough to zero for the method's error to change the type", "first_layer": {"material": "Ge0.90625Sn0.09375", "cell": "one special quasirandom structure of 32 atoms", "unstrained_a_by_Vegards_law_A": 5.733, "mean_strain_in_plane_percent": -1.45, "strain_along_growth_axis_percent": 0.89, "mean_tensile_stress_in_plane_GPa": -2.6, "mean_bond_lengths_A": {"Ge–Ge": 2.444, "Ge–Sn": 2.567, "Sn–Sn": 2.69}, "band_gap_eV": {"HSE06": 0.47, "HSE06 with spin–orbit coupling": 0.364}, "HSE06_valleys_above_conduction_edge_eV": {"L": [0.26, 0.24, 0.0, 0.0], "Γ": [0.1], "Δ": [0.43, 0.42, 0.24], "X": [0.59, 0.55, 0.3]}, "splitting_of_top_two_valence_bands_from_its_parents_under_this_strain_eV": 0.105, "small_cells_own_highest_level_above_the_valence_edge_eV": 0.015, "structure_before_relaxing": {"cell_A": [[7.99, 0.0, 0.0], [0.0, 11.3, 0.0], [0.0, 0.0, 8.179]], "symbols": ["Ge", "Ge", "Ge", "Ge", "Ge", "Ge", "Ge", "Ge", "Ge", "Ge", "Ge", "Ge", "Ge", "Ge", "Sn", "Ge", "Ge", "Ge", "Ge", "Ge", "Ge", "Ge", "Ge", "Ge", "Ge", "Ge", "Ge", "Ge", "Ge", "Sn", "Ge", "Sn"], "positions_A": [[0.0, 0.0, 1.022], [0.0, 1.412, 3.067], [1.998, 2.825, 3.067], [1.998, 4.238, 1.022], [0.0, 0.0, 5.112], [0.0, 1.412, 7.157], [1.998, 2.825, 7.157], [1.998, 4.238, 5.112], [0.0, 5.65, 1.022], [0.0, 7.062, 3.067], [1.998, 8.475, 3.067], [1.998, 9.888, 1.022], [0.0, 5.65, 5.112], [0.0, 7.062, 7.157], [1.998, 8.475, 7.157], [1.998, 9.888, 5.112], [3.995, 0.0, 1.022], [3.995, 1.412, 3.067], [5.993, 2.825, 3.067], [5.993, 4.238, 1.022], [3.995, 0.0, 5.112], [3.995, 1.412, 7.157], [5.993, 2.825, 7.157], [5.993, 4.238, 5.112], [3.995, 5.65, 1.022], [3.995, 7.062, 3.067], [5.993, 8.475, 3.067], [5.993, 9.888, 1.022], [3.995, 5.65, 5.112], [3.995, 7.062, 7.157], [5.993, 8.475, 7.157], [5.993, 9.888, 5.112]]}, "structure_after_relaxing": {"cell_A": [[7.99, 0.0, 0.0], [0.0, 11.3, 0.0], [0.0, 0.0, 8.18]], "symbols": ["Ge", "Ge", "Ge", "Ge", "Ge", "Ge", "Ge", "Ge", "Ge", "Ge", "Ge", "Ge", "Ge", "Ge", "Sn", "Ge", "Ge", "Ge", "Ge", "Ge", "Ge", "Ge", "Ge", "Ge", "Ge", "Ge", "Ge", "Ge", "Ge", "Sn", "Ge", "Sn"], "positions_A": [[-0.011, 0.052, 1.056], [-0.003, 1.447, 3.054], [1.979, 2.831, 3.053], [1.979, 4.2, 1.04], [0.062, 0.13, 5.084], [0.015, 1.431, 7.173], [1.997, 2.856, 7.173], [1.98, 4.207, 5.094], [0.001, 5.613, 1.039], [0.013, 7.032, 3.051], [1.994, 8.491, 3.062], [1.988, 9.978, 1.124], [-0.017, 5.637, 5.098], [-0.053, 6.958, 7.177], [1.92, 8.58, 7.149], [1.984, 9.989, 4.999], [4.013, 0.032, 1.042], [3.997, 1.452, 3.054], [6.009, 2.815, 3.067], [6.007, 4.185, 1.054], [3.931, 0.109, 5.095], [3.978, 1.428, 7.172], [5.991, 2.833, 7.157], [6.006, 4.185, 5.08], [3.988, 5.536, 1.125], [3.977, 7.027, 3.045], [5.991, 8.402, 2.983], [6.012, 9.895, 1.048], [4.006, 5.562, 5.003], [4.058, 6.947, 7.169], [6.083, 8.476, 7.259], [6.006, 9.884, 5.104]]}}, "second_layer": {"material": "Al0.25Ga0.75As", "cell": "one special quasirandom structure of 32 atoms", "unstrained_a_by_Vegards_law_A": 5.655, "mean_strain_in_plane_percent": -0.09, "strain_along_growth_axis_percent": 0.05, "mean_tensile_stress_in_plane_GPa": -0.2, "mean_bond_lengths_A": {"Al–As": 2.447, "Ga–As": 2.448}, "band_gap_eV": {"HSE06": 1.729, "HSE06 with spin–orbit coupling": 1.625}, "HSE06_valleys_above_conduction_edge_eV": {"Γ": [0.0], "L": [0.25, 0.25, 0.25, 0.26], "X": [0.33, 0.33, 0.31], "Δ": [0.33, 0.34, 0.33]}, "splitting_of_top_two_valence_bands_from_its_parents_under_this_strain_eV": 0.007, "small_cells_own_highest_level_above_the_valence_edge_eV": -0.001, "structure_before_relaxing": {"cell_A": [[7.99, 0.0, 0.0], [0.0, 11.3, 0.0], [0.0, 0.0, 8.002]], "symbols": ["Al", "As", "Al", "As", "Ga", "As", "Ga", "As", "Ga", "As", "Al", "As", "Ga", "As", "Ga", "As", "Ga", "As", "Al", "As", "Ga", "As", "Ga", "As", "Ga", "As", "Ga", "As", "Ga", "As", "Ga", "As"], "positions_A": [[0.0, 0.0, 1.0], [0.0, 1.412, 3.001], [1.998, 2.825, 3.001], [1.998, 4.238, 1.0], [0.0, 0.0, 5.001], [0.0, 1.412, 7.001], [1.998, 2.825, 7.001], [1.998, 4.238, 5.001], [0.0, 5.65, 1.0], [0.0, 7.062, 3.001], [1.998, 8.475, 3.001], [1.998, 9.888, 1.0], [0.0, 5.65, 5.001], [0.0, 7.062, 7.001], [1.998, 8.475, 7.001], [1.998, 9.888, 5.001], [3.995, 0.0, 1.0], [3.995, 1.412, 3.001], [5.993, 2.825, 3.001], [5.993, 4.238, 1.0], [3.995, 0.0, 5.001], [3.995, 1.412, 7.001], [5.993, 2.825, 7.001], [5.993, 4.238, 5.001], [3.995, 5.65, 1.0], [3.995, 7.062, 3.001], [5.993, 8.475, 3.001], [5.993, 9.888, 1.0], [3.995, 5.65, 5.001], [3.995, 7.062, 7.001], [5.993, 8.475, 7.001], [5.993, 9.888, 5.001]]}, "structure_after_relaxing": {"cell_A": [[7.99, 0.0, 0.0], [0.0, 11.3, 0.0], [0.0, 0.0, 8.001]], "symbols": ["Al", "As", "Al", "As", "Ga", "As", "Ga", "As", "Ga", "As", "Al", "As", "Ga", "As", "Ga", "As", "Ga", "As", "Al", "As", "Ga", "As", "Ga", "As", "Ga", "As", "Ga", "As", "Ga", "As", "Ga", "As"], "positions_A": [[0.001, 0.0, 1.0], [0.0, 1.412, 2.999], [1.997, 2.823, 3.002], [1.998, 4.237, 1.002], [-0.0, 0.001, 5.003], [-0.001, 1.414, 7.003], [1.997, 2.829, 6.999], [1.999, 4.239, 4.999], [-0.002, 5.651, 0.997], [0.002, 7.062, 3.0], [1.999, 8.475, 2.999], [1.996, 9.886, 1.0], [-0.002, 5.651, 5.003], [-0.0, 7.065, 7.001], [1.999, 8.476, 7.001], [1.998, 9.885, 5.0], [3.996, -0.003, 0.999], [3.995, 1.413, 3.0], [5.993, 2.823, 3.002], [5.993, 4.235, 1.001], [3.995, -0.001, 5.002], [3.996, 1.414, 7.001], [5.993, 2.829, 6.999], [5.991, 4.237, 5.0], [3.997, 5.652, 0.997], [3.994, 7.061, 3.002], [5.991, 8.472, 3.0], [5.995, 9.886, 0.999], [3.997, 5.651, 5.004], [3.995, 7.064, 7.0], [5.991, 8.474, 7.001], [5.993, 9.885, 5.002]]}}, "superlattice_before_relaxing": {"cell_A": [[7.99, 0.0, 0.0], [0.0, 11.3, 0.0], [0.0, 0.0, 32.362]], "symbols": ["Ge", "Ge", "Ge", "Ge", "Ge", "Ge", "Ge", "Ge", "Ge", "Ge", "Ge", "Ge", "Ge", "Ge", "Sn", "Ge", "Ge", "Ge", "Ge", "Ge", "Ge", "Ge", "Ge", "Ge", "Ge", "Ge", "Ge", "Ge", "Ge", "Sn", "Ge", "Sn", "Ge", "Ge", "Ge", "Ge", "Ge", "Ge", "Ge", "Ge", "Ge", "Ge", "Ge", "Ge", "Ge", "Ge", "Sn", "Ge", "Ge", "Ge", "Ge", "Ge", "Ge", "Ge", "Ge", "Ge", "Ge", "Ge", "Ge", "Ge", "Ge", "Sn", "Ge", "Sn", "Al", "As", "Al", "As", "Ga", "As", "Ga", "As", "Ga", "As", "Al", "As", "Ga", "As", "Ga", "As", "Ga", "As", "Al", "As", "Ga", "As", "Ga", "As", "Ga", "As", "Ga", "As", "Ga", "As", "Ga", "As", "Al", "As", "Al", "As", "Ga", "As", "Ga", "As", "Ga", "As", "Al", "As", "Ga", "As", "Ga", "As", "Ga", "As", "Al", "As", "Ga", "As", "Ga", "As", "Ga", "As", "Ga", "As", "Ga", "As", "Ga", "As"], "positions_A": [[7.979, 0.052, 1.056], [7.987, 1.447, 3.054], [1.979, 2.831, 3.053], [1.979, 4.2, 1.04], [0.062, 0.13, 5.084], [0.015, 1.431, 7.173], [1.997, 2.856, 7.173], [1.98, 4.207, 5.094], [0.001, 5.613, 1.039], [0.013, 7.032, 3.051], [1.994, 8.491, 3.062], [1.988, 9.978, 1.124], [7.973, 5.637, 5.098], [7.937, 6.958, 7.177], [1.92, 8.58, 7.149], [1.984, 9.989, 4.999], [4.013, 0.032, 1.042], [3.997, 1.452, 3.054], [6.009, 2.815, 3.067], [6.007, 4.185, 1.054], [3.931, 0.109, 5.095], [3.978, 1.428, 7.172], [5.991, 2.833, 7.157], [6.006, 4.185, 5.08], [3.988, 5.536, 1.125], [3.977, 7.027, 3.045], [5.991, 8.402, 2.983], [6.012, 9.895, 1.048], [4.006, 5.562, 5.003], [4.058, 6.947, 7.169], [6.083, 8.476, 7.259], [6.006, 9.884, 5.104], [7.979, 0.052, 9.237], [7.987, 1.447, 11.234], [1.979, 2.831, 11.233], [1.979, 4.2, 9.221], [0.062, 0.13, 13.264], [0.015, 1.431, 15.353], [1.997, 2.856, 15.353], [1.98, 4.207, 13.274], [0.001, 5.613, 9.219], [0.013, 7.032, 11.231], [1.994, 8.491, 11.242], [1.988, 9.978, 9.305], [7.973, 5.637, 13.278], [7.937, 6.958, 15.357], [1.92, 8.58, 15.329], [1.984, 9.989, 13.179], [4.013, 0.032, 9.222], [3.997, 1.452, 11.234], [6.009, 2.815, 11.247], [6.007, 4.185, 9.234], [3.931, 0.109, 13.276], [3.978, 1.428, 15.352], [5.991, 2.833, 15.338], [6.006, 4.185, 13.26], [3.988, 5.536, 9.305], [3.977, 7.027, 11.225], [5.991, 8.402, 11.163], [6.012, 9.895, 9.228], [4.006, 5.562, 13.183], [4.058, 6.947, 15.349], [6.083, 8.476, 15.439], [6.006, 9.884, 13.284], [0.001, 0.0, 17.36], [0.0, 1.412, 19.36], [1.997, 2.823, 19.362], [1.998, 4.237, 17.362], [7.99, 0.001, 21.364], [7.989, 1.414, 23.363], [1.997, 2.829, 23.36], [1.999, 4.239, 21.359], [7.989, 5.651, 17.357], [0.002, 7.062, 19.361], [1.999, 8.475, 19.359], [1.996, 9.886, 17.36], [7.989, 5.651, 21.364], [7.99, 7.065, 23.361], [1.999, 8.476, 23.361], [1.998, 9.885, 21.361], [3.996, 11.297, 17.359], [3.995, 1.413, 19.361], [5.993, 2.823, 19.362], [5.993, 4.235, 17.361], [3.995, 11.299, 21.363], [3.996, 1.414, 23.361], [5.993, 2.829, 23.36], [5.991, 4.237, 21.36], [3.997, 5.652, 17.357], [3.994, 7.061, 19.362], [5.991, 8.472, 19.36], [5.995, 9.886, 17.359], [3.997, 5.651, 21.364], [3.995, 7.064, 23.36], [5.991, 8.474, 23.362], [5.993, 9.885, 21.362], [0.001, 0.0, 25.362], [0.0, 1.412, 27.361], [1.997, 2.823, 27.363], [1.998, 4.237, 25.363], [7.99, 0.001, 29.365], [7.989, 1.414, 31.364], [1.997, 2.829, 31.361], [1.999, 4.239, 29.36], [7.989, 5.651, 25.358], [0.002, 7.062, 27.362], [1.999, 8.475, 27.36], [1.996, 9.886, 25.361], [7.989, 5.651, 29.365], [7.99, 7.065, 31.362], [1.999, 8.476, 31.362], [1.998, 9.885, 29.362], [3.996, 11.297, 25.36], [3.995, 1.413, 27.362], [5.993, 2.823, 27.363], [5.993, 4.235, 25.362], [3.995, 11.299, 29.364], [3.996, 1.414, 31.362], [5.993, 2.829, 31.361], [5.991, 4.237, 29.361], [3.997, 5.652, 25.358], [3.994, 7.061, 27.363], [5.991, 8.472, 27.361], [5.995, 9.886, 25.36], [3.997, 5.651, 29.365], [3.995, 7.064, 31.361], [5.991, 8.474, 31.363], [5.993, 9.885, 29.363]]}, "superlattice_after_relaxing": {"cell_A": [[7.99, 0.0, 0.0], [0.0, 11.3, 0.0], [0.0, 0.0, 32.362]], "symbols": ["Ge", "Ge", "Ge", "Ge", "Ge", "Ge", "Ge", "Ge", "Ge", "Ge", "Ge", "Ge", "Ge", "Ge", "Sn", "Ge", "Ge", "Ge", "Ge", "Ge", "Ge", "Ge", "Ge", "Ge", "Ge", "Ge", "Ge", "Ge", "Ge", "Sn", "Ge", "Sn", "Ge", "Ge", "Ge", "Ge", "Ge", "Ge", "Ge", "Ge", "Ge", "Ge", "Ge", "Ge", "Ge", "Ge", "Sn", "Ge", "Ge", "Ge", "Ge", "Ge", "Ge", "Ge", "Ge", "Ge", "Ge", "Ge", "Ge", "Ge", "Ge", "Sn", "Ge", "Sn", "Al", "As", "Al", "As", "Ga", "As", "Ga", "As", "Ga", "As", "Al", "As", "Ga", "As", "Ga", "As", "Ga", "As", "Al", "As", "Ga", "As", "Ga", "As", "Ga", "As", "Ga", "As", "Ga", "As", "Ga", "As", "Al", "As", "Al", "As", "Ga", "As", "Ga", "As", "Ga", "As", "Al", "As", "Ga", "As", "Ga", "As", "Ga", "As", "Al", "As", "Ga", "As", "Ga", "As", "Ga", "As", "Ga", "As", "Ga", "As", "Ga", "As"], "positions_A": [[7.994, 0.007, 1.065], [7.998, 1.537, 2.984], [1.985, 2.948, 3.026], [1.999, 4.269, 0.983], [0.057, 0.238, 5.035], [0.015, 1.52, 7.137], [1.998, 2.943, 7.158], [1.977, 4.287, 5.083], [0.013, 5.677, 1.059], [0.016, 7.122, 3.046], [1.994, 8.579, 3.04], [2.001, 9.902, 0.992], [7.968, 5.713, 5.077], [7.936, 7.046, 7.146], [1.92, 8.671, 7.113], [1.978, 10.093, 4.965], [3.99, 0.023, 1.086], [3.984, 1.543, 3.029], [6.001, 2.916, 3.016], [5.99, 4.29, 1.003], [3.933, 0.202, 5.071], [3.977, 1.514, 7.148], [5.989, 2.918, 7.143], [6.009, 4.248, 5.057], [3.98, 5.685, 1.022], [3.974, 7.123, 2.996], [5.992, 8.489, 2.962], [5.987, 9.909, 0.982], [4.01, 5.628, 4.939], [4.058, 7.031, 7.104], [6.082, 8.566, 7.236], [6.009, 9.976, 5.079], [7.979, 0.139, 9.195], [7.986, 1.535, 11.19], [1.979, 2.921, 11.216], [1.979, 4.29, 9.202], [0.059, 0.231, 13.224], [0.019, 1.455, 15.343], [1.993, 2.891, 15.284], [1.981, 4.313, 13.252], [0.002, 5.704, 9.188], [0.011, 7.122, 11.197], [1.991, 8.579, 11.227], [1.986, 10.061, 9.281], [7.972, 5.742, 13.244], [7.938, 6.984, 15.361], [1.927, 8.602, 15.285], [1.978, 10.084, 13.169], [4.009, 0.119, 9.191], [3.997, 1.54, 11.198], [6.008, 2.908, 11.223], [6.003, 4.28, 9.21], [3.931, 0.199, 13.235], [3.975, 1.464, 15.329], [5.996, 2.851, 15.254], [6.003, 4.29, 13.234], [3.986, 5.636, 9.259], [3.977, 7.122, 11.187], [5.992, 8.496, 11.151], [6.01, 9.983, 9.209], [4.005, 5.671, 13.151], [4.056, 6.953, 15.382], [6.075, 8.497, 15.404], [6.007, 9.975, 13.282], [-0.005, 0.017, 17.378], [-0.007, 1.321, 19.44], [1.992, 2.703, 19.398], [1.974, 4.135, 17.409], [7.992, -0.106, 21.42], [7.99, 1.329, 23.399], [1.997, 2.746, 23.372], [2.001, 4.159, 21.371], [7.981, 5.577, 17.341], [0.002, 6.971, 19.367], [2.001, 8.382, 19.398], [1.997, 9.943, 17.507], [7.993, 5.576, 21.386], [7.992, 6.978, 23.392], [2.0, 8.389, 23.402], [2.001, 9.786, 21.401], [4.013, 11.318, 17.32], [4.007, 1.327, 19.4], [6.002, 2.716, 19.41], [6.016, 4.103, 17.393], [3.996, 11.205, 21.394], [3.997, 1.33, 23.386], [5.994, 2.747, 23.375], [5.992, 4.168, 21.379], [4.003, 5.489, 17.466], [3.996, 6.965, 19.416], [5.993, 8.38, 19.39], [6.008, 9.865, 17.423], [3.995, 5.577, 21.422], [3.994, 6.978, 23.416], [5.991, 8.385, 23.393], [5.991, 9.79, 21.394], [0.001, -0.078, 25.398], [0.0, 1.335, 27.396], [1.997, 2.74, 27.38], [1.997, 4.147, 25.38], [7.989, -0.087, 29.394], [7.985, 1.363, 31.379], [1.997, 2.789, 31.419], [1.998, 4.148, 29.376], [7.99, 5.562, 25.387], [0.003, 6.978, 27.392], [2.0, 8.392, 27.378], [1.995, 9.809, 25.39], [7.989, 5.561, 29.397], [7.99, 7.031, 31.372], [1.999, 8.456, 31.403], [1.998, 9.807, 29.367], [3.997, 11.217, 25.389], [3.996, 1.336, 27.394], [5.995, 2.74, 27.383], [5.994, 4.147, 25.382], [3.997, 11.214, 29.394], [4.0, 1.365, 31.385], [5.993, 2.805, 31.432], [5.993, 4.147, 29.38], [3.996, 5.559, 25.398], [3.993, 6.978, 27.393], [5.992, 8.386, 27.369], [5.997, 9.807, 25.379], [3.997, 5.557, 29.386], [3.996, 7.031, 31.345], [5.991, 8.461, 31.393], [5.993, 9.803, 29.356]]}, "run_times": ["r²SCAN+rVV10 relaxation of a strained layer in VASP, 2 runs (32 atoms): 676 to 1,775 s each on 16 vCPUs (AMD EPYC).", "r²SCAN and HSE06 levels of a strained layer in VASP, 2 runs (32 atoms): 2,062 to 3,735 s each on 16 vCPUs (AMD EPYC).", "r²SCAN levels of a strained layer, without and with spin–orbit coupling, in VASP, 2 runs (32 atoms): 437 to 1,237 s each on 16 vCPUs (AMD EPYC).", "r²SCAN relaxation of the superlattice in VASP (128 atoms): 2,681 s on 60 vCPUs (AMD EPYC)."]}